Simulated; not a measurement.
{"title": "Br₂ breaking the Si–Si back bond of (*Si)(*SiH)₂SiBr, on Si(110), with one H on each top Si atom", "sort": "cleavage of a back bond", "process": "chemical etching, by neutral molecules or atoms in a vacuum, with no ions, light or solvent", "equation": "(*Si)(*SiH)₂SiBr + Br₂(g) → (*SiH)₂SiBr₂ + *SiBr", "notation": "A star marks an atom that is bound to the rest of the solid, a dot a dangling bond, and (g) one molecule or atom in the gas.", "surface": "Si(110), with one H on each top Si atom. On the reacting Si atom, Br took the place of H.", "molecules": ["Br₂, bromine"], "series": [{"series": "A molecule breaks one of a surface atom's bonds (the proton's relay: none; the surface: Si(110), with one H on each top Si atom; the site: 1; the bond: to *Si (a back bond); the atom's end groups: Br; the atom's bonds to the solid: 3)", "what_changes": "the etchant", "here": "Br₂"}, {"series": "A molecule breaks one of a surface atom's bonds (the etchant: Br₂; the proton's relay: none; the surface: Si(110), with one H on each top Si atom; the site: 1; the atom's end groups: Br; the atom's bonds to the solid: 3; the kind of bond: one to the solid)", "what_changes": "the bond", "here": "to *Si (a back bond)"}, {"series": "A molecule breaks one of a surface atom's bonds (the etchant: Br₂; the proton's relay: none; the surface: Si(110), with one H on each top Si atom; the site: 1; the bond: to *Si (a back bond); the atom's bonds to the solid: 3)", "what_changes": "the atom's end groups", "here": "Br"}, {"series": "A molecule breaks one of a surface atom's bonds (the etchant: Br₂; the proton's relay: none; the atom's end groups: Br; the atom's bonds to the solid: 3; the kind of bond: one to the solid)", "what_changes": "the surface and its site, and where an atom has unlike bonds the one that breaks", "here": "Si(110), with one H on each top Si atom; site 1; (*Si)(*SiH)₂SiBr; bond to *Si (a back bond)"}, {"series": "A molecule breaks one of a surface atom's bonds (the etchant: Br₂; the proton's relay: none; the surface: Si(110), with one H on each top Si atom; the site: 1; the atom's end groups at first: Br; the kind of bond: one to the solid; the earlier steps' gas: HBr)", "what_changes": "the number of earlier steps on that atom, and where an atom has unlike bonds the one that breaks", "here": "0, (*Si)(*SiH)₂SiBr, bond to *Si (a back bond)"}, {"series": "A molecule breaks one of a surface atom's bonds (the etchant: X₂; the proton's relay: none; the surface: Si(110), with one H on each top Si atom; the site: 1; the bond: to *Si (a back bond); the atom's end groups: X; the atom's bonds to the solid: 3)", "what_changes": "the halogen X", "here": "Br"}], "method": {"slab": "The slab was cut from the bulk crystal, with 5 atomic layers and an H-capped back. The lowest layer and its H are held. For this record DFT relaxed all but the 24 held atoms of the slab's 84 (Si₆₀H₂₃Br), in a periodic cell of 11.53 by 10.87 Å at 90° (1.25 nm²) that is 25 Å high. The cell's sides and the held atoms' places were set beforehand, with our DFT code, another plane-wave PAW code.", "dft": "Plane-wave PAW DFT in VASP 6.6.1, with a cutoff of 500 eV, a 2×2 mesh of k-points shifted from Γ by 0.5 and 0.5 of a step, Gaussian smearing of 0.01 eV and a dipole correction. Each gas is one molecule in a box, at the same cutoff. The PAW datasets are VASP's Br_GW, H_GW and Si, whose projectors are applied in real space on slabs. Structures were converged on r²SCAN+rVV10's own forces, to 0.03 eV/Å unless a doubt says otherwise, by our optimiser, in which a learned potential only chooses the next point. Each energy is then a single point from a fresh start, with its total moment held at a whole number. Where a closed shell on a slab had orbitals that polarise easily, or a narrow gap, a start with opposed moments was tried too, and a triplet if that won, if the gap was narrow or, in r²SCAN+rVV10, if one atom had filled and empty levels close together. A molecule with a small gap was tried at other total moments. Other methods began from r²SCAN+rVV10's moments, and on a slab kept an open shell's total. The lowest state is given, and that search can miss a lower one. The values in HSE06-D3(BJ), rev-vdW-DF2 and RPBE are such single points on r²SCAN+rVV10's structures, and not those methods' own minima or saddles. RPBE has no dispersion term, so can put a state that dispersion binds, as it does a large adsorbed molecule, far too high. Short launches in RPBE start each run, seed its spins, and print the charges of r²SCAN+rVV10's orbitals, which they then hold still. Their energies and forces, of which VASP can warn, aren't used. HSE06's exact exchange is on VASP's coarser grid (PRECFOCK = Fast), which by an estimate puts about 1% of such cases off by 0.02 to 0.05 eV, or over 10% of a small value.", "search": "Paths were searched with the potential PET-MAD (PET-MAD-S 1.6, learned from r²SCAN without spin), with D3(BJ) added. From 1 choice of reacting atoms it relaxed 80 poses with the bonds half made, tried to climb from 4 of them to saddles, and drove the bonds from 26 other starts, and found 0 paths. A path, or another reaction altogether, may exist. Beside those counts, a second search from 23 new starts, with another learned potential, offered DFT no further path. Paths that begin after some other reaction were refused. That was so for 3 of the first search's tries, so another reaction may come first. Products with no other broken bond were also sought from every side of the bond. A further try sought open lines along which to lead the etchant to the bond, but none looked promising in PET-MAD, so DFT followed none.", "zero_point_terms": "They are harmonic, from the vibrations of 12 atoms at and around the reacting bonds, with all the others held. DFT's are from central differences of 0.03 Å, which soften the turning of an X–H, so that a free H₂'s or HF's reads up to about 200i cm⁻¹. "}, "known_errors": ["Where 17 saddles from the same search were set against experiments, mostly for small molecules on silicon and metals, r²SCAN+rVV10's energy from the gas was off by 0.38 eV on average (70% of their mean size), and too low in 16. Against seven measured activation energies of eliminations from silanes, halodisilanes and germanes in the gas, r²SCAN+rVV10 with zero-point terms was off by 0.18 eV on average (8%), and missed our mark on the changes between like reactions (0.28 eV off, or about 100% of their mean size). On those molecules ωB97M-V (7%) and CCSD(T) (5%) met our marks. The highest step of one atom's removal didn't predict the measured activation energies of eight whole etches of Si and SiO₂, and missed our mark. Three of those, all by halogens or their atoms, had a stage for which no path to a stable product was found, and the other five were off by 0.8 eV on average (about 80%). These checks, and any counts of repeated searches, are from calculations in our DFT code, another code. The quickest 26 of 28 steps that were searched afresh in both codes had the same sort of outcome, though in one a search found only a part of the path. Their r²SCAN+rVV10 barriers and other energies differed by a mean 0.018 eV (under 2%), and by at most 0.05 eV but for two reaction energies (0.13 and 0.28 eV), whose searches probably found different products. The other 2 weren't compared.", "In a random 44 steps with a whole barrier, a harder search from another seed moved that by a mean 0.04 eV (3%), and lowered no highest saddle by over 0.05 eV, but in two it found only a barrier 0.3 or 0.5 eV (5 or 48%) higher. Of eight with a partial or stray path, it lowered one by 1.05 eV (75% of those barriers' mean). Of 11 with no barrier, it gave a saddle in one. ", "Energies are electronic ones, extrapolated to no smearing, with no zero-point, thermal or entropy terms and no spin–orbit coupling. They hold for this slab and coverage, and the slab's size wasn't varied for this case."], "doubts": ["In this step both of the molecule's halves form new bonds. A step in which one atom is taken and the rest escapes as a radical wasn't searched, and may be easier."], "reacting_bonds": {"mechanism_searched": "The reacting Si atom gains Br, and the Si atom from which it parts gains Br.", "where_the_product's_search_began": "directly", "bonds_to_form": ["Si49–Br85", "Si46–Br86"], "bonds_to_break": ["Br85–Br86", "Si49–Si46"]}, "outcome": "No path for this step was found, so the barrier is unknown. The search ended thus: “The search with the potential found no path.” The product is the lowest that a separate search with the potential found, relaxed by DFT.", "values": [{"quantity": "barrier", "definition": "No path was found.", "eV": null}, {"quantity": "reaction energy", "definition": "The energy of the surface after the step less that of the reactants apart. It's negative where the step releases energy.", "eV": {"r²SCAN+rVV10": -1.34, "HSE06-D3(BJ)": -1.37, "rev-vdW-DF2": -1.29, "RPBE": -0.51}, "agreement": "The slab's 3 methods with dispersion agree on the sign, and span 0.08 eV, or 6% of r²SCAN+rVV10's value. RPBE, without dispersion, has the same sign as r²SCAN+rVV10.", "zero_point_term_to_add_eV": {"r²SCAN+rVV10": 0.03}}], "states": {"about": "All of these are r²SCAN+rVV10's, unless a key names another method. An atom's number is its place in the cell, and a bonded neighbour is any atom within about 1.3 times the sum of the covalent radii, which at a saddle can be a mere contact. Energies count from the surface before the step, with any arriving gas far away. Stiff vibrations are the harmonic ones above 1300 cm⁻¹, of the atoms around the reacting bonds alone. A slab's gap and edges are those of the whole thin slab at its k-points, surface states and underside included, so they aren't the material's own. Those points omit Γ, so they can overstate even the slab's gap, and serve only to compare states. Where a molecule has no bound empty level, its LUMO is a state of its box. The dipole is the whole cell's, and is positive where its positive end is on top. Bader's charges are left out where their basins were doubtful, and on a slab with covalent bonds between like atoms, where their signs can mislead. Hirshfeld's are on another scale, and are usually several times smaller. ", "in_order": [{"state": "the surface before the step", "is": "a minimum", "lengths_Å": {"Si49–Si46": 2.35}, "stiff_vibrations_per_cm": [2153, 2155], "bonded_neighbours_Å": {"Si46": "Si49 2.35, Si39 2.35, Si37 2.36, Si28 2.36", "Si49": "Br84 2.26, Si56 2.34, Si58 2.34, Si46 2.35"}, "hirshfeld_charges_e": {"Si46": 0.0, "Si49": 0.08}, "gap_eV": {"r²SCAN+rVV10": 2.08, "HSE06-D3(BJ)": 2.51}, "band_edges_from_the_vacuum_eV": {"r²SCAN+rVV10": {"highest_filled": -5.47, "lowest_empty": -3.39}, "HSE06-D3(BJ)": {"highest_filled": -5.71, "lowest_empty": -3.2}}, "dipole_e_Å": -0.12}, {"state": "the arriving gas", "is": "a molecule of Br₂", "lengths_Å": {"Br85–Br86": 2.29}, "bonded_neighbours_Å": {"Br85": "Br86 2.29", "Br86": "Br85 2.29"}, "hirshfeld_charges_e": {"Br85": 0.0, "Br86": 0.0}, "homo_lumo_gap_eV": {"r²SCAN+rVV10": 2.64, "HSE06-D3(BJ)": 3.7}}, {"state": "the surface after the step", "is": "a minimum", "energy_eV": -1.34, "lengths_Å": {"Si49–Br85": 2.26, "Si46–Br86": 2.26, "Br85–Br86": 5.17, "Si49–Si46": 4.91}, "stiff_vibrations_per_cm": [2151, 2152], "bonded_neighbours_Å": {"Si46": "Br86 2.26, Si37 2.33, Si39 2.33, Si28 2.33", "Si49": "Br85 2.26, Br84 2.26, Si56 2.42, Si58 2.42", "Br85": "Si49 2.26", "Br86": "Si46 2.26"}, "hirshfeld_charges_e": {"Si46": 0.06, "Si49": 0.15, "Br85": -0.07, "Br86": 0.02}, "gap_eV": {"r²SCAN+rVV10": 2.08, "HSE06-D3(BJ)": 2.51}, "band_edges_from_the_vacuum_eV": {"r²SCAN+rVV10": {"highest_filled": -5.78, "lowest_empty": -3.71}, "HSE06-D3(BJ)": {"highest_filled": -6.04, "lowest_empty": -3.54}}, "dipole_e_Å": -0.34}]}, "structures": {"about": "Positions in Å of the reacting groups and the atoms that hold them, with the vacuum along +z. The minima and saddles are r²SCAN+rVV10's. The slab is periodic in its plane, so two bonded atoms may be printed a cell apart.", "the surface before the step": "Si28 5.77 4.07 11.05; Si37 3.84 1.35 12.98; Si39 7.69 1.35 12.98; Si46 5.77 2.71 12.98; Si49 5.77 4.15 14.84; Si56 3.83 5.46 14.86; Si58 7.71 5.46 14.86; Br84 5.77 3.01 16.79", "the surface after the step": "Si28 5.76 4.11 11.03; Si37 3.77 1.29 12.85; Si39 7.76 1.29 12.85; Si46 5.76 2.48 12.69; Si49 5.76 5.63 16.46; Si56 3.71 5.81 15.19; Si58 7.82 5.81 15.19; Br84 5.76 3.89 17.90; Br85 5.76 7.27 18.01; Br86 5.76 3.19 14.83"}, "run_times": ["r²SCAN+rVV10 relaxation in VASP, with the learned potential PET-MAD choosing the steps (84 atoms): 558 s on 16 vCPUs (AMD EPYC).", "r²SCAN+rVV10 single point in VASP, after a rough start in RPBE, 10 runs (84 to 86 atoms): 239 to 699 s each on 32 vCPUs (AMD EPYC, Intel Xeon).", "search for the step's paths with the learned potential PET-MAD and D3(BJ), 2 runs (86 atoms): 1,062 to 3,901 s each on 16 vCPUs (AMD EPYC).", "starts for a second search with the learned potential PET-MAD and D3(BJ), 2 runs (86 atoms): 193 to 270 s each on 8 vCPUs (AMD EPYC, Intel Xeon).", "searches for saddles and their ends with a learned potential, and not DFT, 2 runs (86 atoms): 167 to 196 s each on one shared H100.", "search for the lowest product with the learned potential PET-MAD and D3(BJ), 2 runs (86 atoms): 148 to 286 s each on 16 vCPUs (AMD EPYC, Intel Xeon).", "r²SCAN+rVV10 relaxation in VASP, with the learned potential PET-MAD choosing the steps, 9 runs (84 to 86 atoms): 325 to 608 s each on 32 vCPUs (AMD EPYC, Intel Xeon).", "r²SCAN+rVV10 relaxation of a molecule in VASP, with the learned potential PET-MAD choosing the steps (2 atoms): 223 s on 8 vCPUs (AMD EPYC).", "r²SCAN+rVV10 single point of a molecule in VASP, after a rough start in RPBE (2 atoms): 199 s on 8 vCPUs (AMD EPYC).", "rev-vdW-DF2 single point of a molecule in VASP, after a rough start in RPBE (2 atoms): 129 s on 8 vCPUs (Intel Xeon).", "RPBE single point of a molecule in VASP, after a rough start in RPBE (2 atoms): 41 s on 8 vCPUs (AMD EPYC).", "HSE06-D3(BJ) single point of a molecule in VASP, after a rough start in RPBE (2 atoms): 54 s on 8 vCPUs (Intel Xeon).", "rev-vdW-DF2 single point in VASP, after a rough start in RPBE, 5 runs (84 to 86 atoms): 212 to 615 s each on 16 vCPUs (AMD EPYC, Intel Xeon).", "RPBE single point in VASP, after a rough start in RPBE, 5 runs (84 to 86 atoms): 182 to 270 s each on 16 vCPUs (AMD EPYC, Intel Xeon).", "HSE06-D3(BJ) single point in VASP, after a rough start in RPBE, 5 runs (84 to 86 atoms): 634 to 1,637 s each on 32 vCPUs (AMD EPYC, Intel Xeon).", "r²SCAN+rVV10 force constants by finite differences in VASP, 5 runs (84 to 86 atoms): 5,312 to 7,473 s each on 32 vCPUs (AMD EPYC, Intel Xeon).", "r²SCAN+rVV10 force constants by finite differences in VASP (2 atoms): 281 s on 8 vCPUs (AMD EPYC).", "single points on a second search's paths with the learned potential PET-MAD and D3(BJ) (86 atoms): 27 s on 4 vCPUs (Intel Xeon).", "r²SCAN+rVV10 search for saddles and their ends in VASP, with the learned potential PET-MAD choosing the steps (86 atoms): 65,267 s on 32 vCPUs (AMD EPYC).", "search for open lines to the bond with the learned potential PET-MAD and D3(BJ) (86 atoms): 255 s on 16 vCPUs (Intel Xeon).", "search for an intact product with the learned potential PET-MAD and D3(BJ) (86 atoms): 361 s on 16 vCPUs (AMD EPYC)."]}